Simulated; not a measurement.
{"formula": "YRhIr", "space_group": "Imma", "property": "electric field gradients and quadrupole couplings", "method": {"name": "r²SCAN", "program": "dft", "known_error": "These runs use's own PAW data, which differ from the ground state's."}, "notes": ["The gradients are for atoms at rest. Vzz is the tensor's principal value of largest size. A coupling is the size of eQVzz/h, for the isotope's tabulated quadrupole moment Q (Stone, IAEA, INDC(NDS)-0833, 2021).", "Spin–orbit coupling is left out, which can move the gradients at and beside Ir. In our tests it moved some heavy elements' by next to nothing, and Bi's in Bi₂Se₃ by over half."], "caution": "Some of these results are doubtful; see the notes after them.", "structure": {"cell": {"a": 5.313, "b": 5.303, "c": 7.538}, "sites": [["Y", "4e", 0, 0.25, 0.6239], ["Rh", "4a", 0, 0, 0], ["Ir", "4c", 0.25, 0.25, 0.25]], "relaxed_in": "r²SCAN", "starting_structure": "a calculated one from the Alexandria database"}, "values": {"sites": {"Y": {"Vzz_1e21_V_per_m2": -0.61, "asymmetry": 0.93}, "Rh": {"Vzz_1e21_V_per_m2": -7.4, "asymmetry": 0.07}, "Ir": {"Vzz_1e21_V_per_m2": -18.8, "asymmetry": 0.17, "Vzz_axis": "at 30° to its shortest bond (to Ir)", "isotope": "191Ir", "quadrupole_coupling_size_MHz": 371, "highest_NQR_line_MHz": 186}}}, "ground_state": {"method": "r²SCAN", "program": "dft", "energy_above_hull_meV_per_atom": 0, "magnetic_order": "none"}, "notes_on_the_results": {"notes": ["By Löwdin's projections in the DFT code, Ir's d orbitals hold 8.00 electrons, and dxy + dx²−y² − (dxz + dyz)/2 − dz² is +0.24, with z along the axis of Vzz. These counts move charge from anions to cations, so they compare only between sites with like neighbours, and to about 0.03 electron. A positive imbalance makes Vzz more positive, but uneven p orbitals, which aren't counted, often outweigh it.", "The gradient at Ir is less sure than the known error says.", "At Y and Rh, a coarser mesh of k-points may change the gradient by up to a quarter, or by 0.04 × 10²¹ V/m² where it is small.", "Where the asymmetry is near 1, Vzz's sign and axis say little."]}, "run_times": {"this_property": ["r²SCAN single point with electric field gradients (6 atoms, 3,840 k-points): 80 s on 4 vCPUs (Intel Xeon).", "r²SCAN single point with electric field gradients on a coarser k-mesh as a check (6 atoms, 12×12×12 k-mesh): 27 s on 4 vCPUs (Intel Xeon).", "r²SCAN single point (6 atoms, 800 k-points): 19 s on 4 vCPUs (AMD EPYC).", "Together these used 8.4 vCPU-minutes."]}}